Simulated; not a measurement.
{"formula": "LaAgGe2S6", "space_group": "C2/c", "property": "electric field gradients and quadrupole couplings", "method": {"name": "r²SCAN", "program": "dft", "known_error": "In our tests on 74 crystals, 83 quadrupole couplings of various elements lay typically 10% from the measured ones, and within 25% four times in five, though small ones can be far off."}, "notes": ["The gradients are for atoms at rest. Vzz is the tensor's principal value of largest size. A coupling is the size of eQVzz/h, for the isotope's tabulated quadrupole moment Q (Stone, IAEA, INDC(NDS)-0833, 2021). A site's number counts its element's sites in the structure's order.", "The remaining notes are on the crystal's structure and ground state.", "r²SCAN puts Cu's and Ag's filled d levels too high, so such a compound's gap is typically 0.6 to 1.1 eV too narrow, and can close."], "structure": {"cell": {"a": 13.208, "b": 11.428, "c": 6.865, "beta": 111.1}, "sites": [["Ag", "4e", 0, 0.2691, 0.25], ["La", "4e", 0, 0.852, 0.25], ["Ge", "8f", 0.2026, 0.4318, 0.728], ["S", "8f", 0.1192, 0.0606, 0.1607], ["S", "8f", 0.1311, 0.428, 0.9838], ["S", "8f", 0.1453, 0.2601, 0.588]], "relaxed_in": "r²SCAN", "starting_structure": "a calculated one from the Alexandria database"}, "values": {"sites": {"Ag": {"Vzz_1e21_V_per_m2": -17.1, "asymmetry": 0.08}, "La": {"Vzz_1e21_V_per_m2": -8.95, "asymmetry": 0.53, "Vzz_axis": "at 30° to its shortest bond (to S)", "isotope": "139La", "quadrupole_coupling_size_MHz": 44.6, "highest_NQR_line_MHz": 9.27}, "Ge": {"Vzz_1e21_V_per_m2": -4.52, "asymmetry": 0.36, "isotope": "73Ge", "quadrupole_coupling_size_MHz": 21.4, "highest_NQR_line_MHz": 3.53}, "S1": {"Vzz_1e21_V_per_m2": 15.4, "asymmetry": 0.15, "isotope": "33S", "quadrupole_coupling_size_MHz": 25.8, "highest_NQR_line_MHz": 12.9}, "S2": {"Vzz_1e21_V_per_m2": -18.5, "asymmetry": 0.62, "isotope": "33S", "quadrupole_coupling_size_MHz": 31.1, "highest_NQR_line_MHz": 16.5}, "S3": {"Vzz_1e21_V_per_m2": 14.4, "asymmetry": 0.51, "isotope": "33S", "quadrupole_coupling_size_MHz": 24.1, "highest_NQR_line_MHz": 12.6}}}, "ground_state": {"method": "r²SCAN", "program": "dft", "energy_above_hull_meV_per_atom": 86, "magnetic_order": "none"}, "run_times": {"this_property": ["r²SCAN single point with electric field gradients (20 atoms, 90 k-points): 11 s on 16 vCPUs (AMD EPYC)."]}}